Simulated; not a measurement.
{"formula": "TaV5W4", "space_group": "P4/mmm", "property": "optical response and colour of a metal", "method": {"name": "r²SCAN", "program": "dft", "known_error": "In our tests on 21 metals, its reflectance near 633 nm missed the measured one by 4 percentage points in the median, but by 19 to 28 in copper, TiN and AuAl₂, and in an earlier test by 38 in VN."}, "notes": ["The spectrum is that of independent particles, without local fields or spin–orbit coupling. The free electrons' damping isn't calculated, but taken as 0.1 eV. The transitions between bands are smeared by 0.1 eV, and their lifetimes, which would smooth peaks and dips, are left out.", "A reflectance is a flat surface's at normal incidence, and the colour is that of its mirror reflection in daylight. They and ε are means over polarisations. The film is free-standing and has that mean ε, and the sunlight is AM1.5G. The sphere is far smaller than the wavelength, and a value for a range is a mean over photon energy. The dip is the lowest clear local minimum from 390 to 750 nm, and its place is only rough.", "The lowest plasmon is taken as the first energy at which ε₁ rises through zero with an ε₂ under 2, or under 5 if that zero is sharp. The strongest peak of energy loss can lie far higher. Over 8 eV ε₁ often grazes zero, so the plasmon can be many eV wide, and another zero could have counted. Its energy hasn't been tested against measurement."], "structure": {"cell": {"a": 3.078, "c": 15.477}, "sites": [["Ta", "1a", 0, 0, 0], ["V", "1d", 0.5, 0.5, 0.5], ["V", "2h", 0.5, 0.5, 0.1071], ["V", "2h", 0.5, 0.5, 0.3028], ["W", "2g", 0, 0, 0.2029], ["W", "2g", 0, 0, 0.4014]], "relaxed_in": "r²SCAN", "starting_structure": "a calculated one from the Alexandria database"}, "values": {"unscreened_plasma_energy_of_free_electrons_eV": 6.5, "least_unscreened_plasma_energy_over_polarisations_eV": 5.32, "polarisation_of_plasmon_and_onset": "across c", "lowest_plasmon_eV": 16.33, "interband_onset_eV": null, "reflectance_percent": {"450 nm": 55, "550 nm": 55, "633 nm": 54, "650 nm": 54}, "permittivity_at_633_nm": {"ε1": 2.1, "ε2": 23}, "dip_in_reflectance": {"wavelength_nm": 400, "reflectance_percent": 52}, "interband_ε2": {"0.5 eV": 72, "0.75 eV": 30, "1 eV": 21, "1.25 eV": 21, "1.5 eV": 23, "2 eV": 22, "3 eV": 20, "5 eV": 24}, "colour_CIELAB": {"L*": 79, "a*": 0, "b*": 0, "C*": 0}, "sunlight_absorbed_by_an_opaque_piece_percent": 36, "daylight_through_a_10_nm_film_percent": 18, "width_of_hyperbolic_range_eV": 0.0, "absorption_of_a_small_sphere_in_water_um2_per_um3": {"400 to 700 nm": 11, "700 to 1350 nm": 5.1}, "mean_interband_ε2_from_800_to_2500_nm": 28}, "ground_state": {"method": "r²SCAN", "program": "dft", "energy_above_hull_meV_per_atom": 59, "magnetic_order": "none"}, "notes_on_the_results": {"notes": ["The free electrons' plasma energy is 6.50 eV (7.0 across c and 5.3 along c). The plasmon is given for light polarised across c, where the crystal conducts best. That polarisation's ε₁ first rises through zero at 1.81 eV, but with an ε₂ of 21 that is too damped to count as a plasmon. The lowest zero that is sharp, or has little loss, is the plasmon at 16.33 eV.", "Up to 8 eV, the mean ε₂ of the transitions between bands has a local peak of 24 at 5.0 eV. For light polarised across c, the ε₂ of the transitions between bands is already over 1 at 0.3 eV, the lowest energy that is looked at, so no onset is given. A clear window, in which it stays under 1 just above the plasmon, is looked for only where the plasmon lies under 5 eV.", "At 633 nm, depending on the polarisation, it reflects 53% across c and 56% along c, a contrast of 2 points by the unrounded values.", "Between 0.5 and 5 eV, a small sphere of it in water absorbs with its most prominent peak at 4.44 eV, where its cross-section for each volume is 30 μm² per μm³ and ε is −1.5 + 15i for the polarisation that absorbs most. The sphere's plasmon needs ε₁ near −3.5 and a small ε₂.", "From 4.57 eV to 4.84 eV, ε₁ is negative for one polarisation and positive for another, and that is the widest of several such stretches. But to count as hyperbolic it has to be larger in size than ε₂ in both, and no such range is 0.05 eV wide. Within that stretch it comes nearest at 4.64 eV, where ε is 1.0 + 17i across c and −0.98 + 17i along c."]}, "run_times": {"this_property": ["r²SCAN single point with independent-particle optics (10 atoms, 392 k-points, 166 bands, k·p interpolation between the k-points): 95 s on 4 vCPUs (AMD EPYC)."]}}